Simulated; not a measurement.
{"formula": "Ti3NiZn2", "space_group": "P4mm", "property": "Bader charges", "method": {"name": "r²SCAN, with Bader's analysis of an all-electron density by linearised augmented plane waves (LAPW), on the structure that was relaxed by PAW", "program": "The DFT code, after a first analysis in the DFT code", "known_error": "LAPW is used since a first analysis by PAW showed a very flat density between the atoms. There a small change of the density can create, remove or multiply the electrons outside the atoms, and the DFT code warns that even a small error or strain can change an atom's charge by over 1 e. We give no figure for LAPW's own error, and these values are for one functional, one volume and one k-mesh, and for its default basis. A larger basis can still change or remove a faint maximum."}, "notes": ["Sites are numbered by element in the order of the structure's list, and are given only where an element's atoms differ by 0.05 e or more.", "A Bader charge is not an oxidation state: in a salt it's usually smaller, and in an alloy it also counts how the atoms share the space.", "Our own script averages the atoms' charges, and gives any maximum of the density on a bond between two like atoms of a non-metal or metalloid to those atoms.", "Electrons between the atoms, as in an electride, count as an atom's unless the density has a maximum there."], "caution": "The crystal's structure or ground state is in some doubt; see the notes after the results.", "structure": {"cell": {"a": 3.096, "c": 9.17}, "sites": [["Ti", "1a", 0, 0, 0], ["Ti", "1a", 0, 0, 0.35], ["Ti", "1b", 0.5, 0.5, 0.5387], ["Ni", "1b", 0.5, 0.5, 0.8595], ["Zn", "1a", 0, 0, 0.7117], ["Zn", "1b", 0.5, 0.5, 0.1736]], "relaxed_in": "r²SCAN", "starting_structure": "a calculated one from the Open Quantum Materials Database"}, "values": {"mean_charges_e": {"Ti": 0.94, "Ni": -0.91, "Zn": -0.82}, "charges_of_unlike_sites_e": {"Ti1": 1.32, "Ti2": 0.84, "Ti3": 0.66, "Zn1": -0.56, "Zn2": -1.08}, "mean_basin_volumes_Å3": {"Ti": 12.4, "Ni": 15.3, "Zn": 17.2}, "electrons_outside_the_atoms_per_formula_unit": 0.26}, "ground_state": {"method": "r²SCAN", "program": "dft", "energy_above_hull_meV_per_atom": 44, "magnetic_order": "antiferromagnetic", "kind_of_order_is_decided_in_this_method": false}, "notes_on_the_results": {"notes": ["The density has maxima away from the nuclei, whose 0.26 electrons per formula unit belong to no atom.", "Those maxima are faint: on the way to a nearby nucleus the density falls by at most 0.21%. The charges of a formula unit's atoms add up to the electrons outside the atoms, and so depend on them too.", "Without the faint maxima, the charge of one of Ti's sites would be about 0.13 e lower, by a rough estimate that shares each maximum equally among its nearest atoms.", "No other run in this record confirms LAPW's figures.", "The LAPW run was spin-polarised, and its cell of 12 atoms ended with an absolute magnetisation of 1.43 μB, for the first analysis's 1.23.", "The remaining notes are on the crystal's structure and ground state.", "The magnetic order is undecided, since the lowest states are too close to rank with confidence. Only some starts reach its moments, and DFT often gives such a metal moments that the real one lacks, so this one's may not be real."]}, "run_times": {"this_property": ["r²SCAN single point with Bader charges (12 atoms, 486 k-points, spin-polarised): 1.7 min on 16 vCPUs (AMD EPYC).", "r²SCAN all-electron LAPW single point with Bader charges (12 atoms, 486 k-points, spin-polarised): 25 min on 4 vCPUs (Intel Xeon).", "Together these used 2.1 vCPU-hours."]}}